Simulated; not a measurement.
{"formula": "Cs2Li2GeO4", "space_group": "P-1", "property": "orbital make-up of the electronic states", "method": {"name": "r²SCAN, with Löwdin's projections of the states", "program": "our DFT code", "known_error": "In our tests on 61 crystals, our DFT code and VASP agreed within 0.05 eV on a centre and 1 point on a share nine times in ten, but another choice of orbitals often changes a share by 10 to 60% of itself, and typically moves a centre by 0.1 eV, or by 0.3 for an early metal's d and 0.7 for a metal's p."}, "notes": ["Our DFT code projects the states on free atoms' orbitals, made orthogonal by Löwdin's method, and our own script averages over energy, so counts and shares are approximate.", "A shell's centre is the mean energy of the middle 80% of its filled states, over all its element's atoms, and its marks are the means around their 10% and 90% points. Its count includes its share of the bonds, so a formally empty shell has one too.", "What a shell has below the lowest energy that is counted, as in the 2s bands of N, O and F, is left out, so its count can be short.", "Energies are from the valence-band top, and states are counted down to −12 eV, or −17 for Cs 5p and Ge 4s. A shell may have gaps between its marks, so its centre is a mean and needn't be a level. Weight in a distant band can pull a mark far out, and the centre too.", "The shares of the highest filled and the lowest empty state are means over any states that are degenerate with them. Those within 0.3 eV can differ, since a flatter band nearby can outweigh that state.", "The empty d shell of Cs isn't projected on, so the other atoms' shares take in part of that weight.", "These states are calculated without spin–orbit coupling, which would split Cs 5p.", "The remaining notes are on the crystal's structure and ground state.", "The gap in r²SCAN is typically 20 to 30% too narrow, by our tests."], "caution": "Some of these results are doubtful; see the notes after them.", "structure": {"cell": {"a": 5.678, "b": 5.825, "c": 9.434, "alpha": 84.25, "beta": 76.22, "gamma": 86.99}, "sites": [["Cs", "2i", 0.0174, 0.1487, 0.2875], ["Cs", "2i", 0.2859, 0.7306, 0.016], ["Li", "2i", 0.1946, 0.5866, 0.4215], ["Li", "2i", 0.4322, 0.1835, 0.4397], ["Ge", "2i", 0.3615, 0.3182, 0.7054], ["O", "2i", 0.1426, 0.3599, 0.5958], ["O", "2i", 0.2353, 0.2006, 0.8826], ["O", "2i", 0.4063, 0.8608, 0.3988], ["O", "2i", 0.4811, 0.4291, 0.2902]], "relaxed_in": "r²SCAN", "starting_structure": "a measured one from the Crystallography Open Database"}, "values": {"filled_shells": {"Cs 5p": {"electrons_per_atom": 5.9, "centre_eV": -7.24, "lower_mark_eV": -7.9, "upper_mark_eV": -6.3}, "Ge 4s": {"electrons_per_atom": 0.6, "centre_eV": -5.78, "lower_mark_eV": -6.9, "upper_mark_eV": -5.6}, "Ge 4p": {"electrons_per_atom": 1.0, "centre_eV": -2.97, "lower_mark_eV": -4.3, "upper_mark_eV": -2.2}, "O 2p": {"electrons_per_atom": 5.2, "centre_eV": -1.37, "lower_mark_eV": -3.9, "upper_mark_eV": -0.3}}, "shares_within_0.3_eV_of_the_valence_band_top_percent": {"O 2p": 95, "the rest": 4}, "shares_within_0.3_eV_of_the_conduction_band_bottom_percent": {"O 2p": 7, "Ge 4s": 3, "the rest": 89}, "shares_of_the_highest_filled_state_percent": {"O 2p": 95, "the rest": 4}, "shares_of_the_lowest_empty_state_percent": {"O 2p": 5, "Ge 4s": 3, "the rest": 91}}, "ground_state": {"method": "r²SCAN", "program": "our DFT code", "energy_above_hull_meV_per_atom": 0, "magnetic_order": "none"}, "notes_on_the_results": {"notes": ["The highest energy at which Cs 5p holds most of the states is −6.28 eV, and the next band begins 0.35 eV above that.", "The rest of the states lies in shells that aren't named, such as most elements' outer s, or in no orbital, as between the atoms. At the conduction-band bottom it is so large that the named shells are a poor description. Most metals' empty p shells aren't projected on, so their neighbours' counts and shares take in part of that weight."]}, "run_times": {"this_property": ["Our DFT code, r²SCAN single point with density of states (18 atoms, 75 k-points, 600-point k-mesh for the density of states): 46 s on 16 vCPUs (AMD EPYC)."]}}